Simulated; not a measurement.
{"formula": "MgV3O(PO4)3", "space_group": "P2_1", "property": "magnetic ground state among collinear orders", "method": {"name": "r²SCAN+U (U = 1 eV on V)", "program": "dft", "known_error": "On oxides and halides with a U in our tests, it told rightly whether a magnet has a net moment or is an antiferromagnet in 158 of 184, missed measured ordered moments by 0.3 μB on average, and gave an order to 10 of 11 that really have none. Its competing phases and elements may have used any of our builds. Put on one zero, their energies agreed within 0.13 meV per atom in nine of ten, but about one magnetic run in fifty ended in another state."}, "notes": ["The moments are spins alone, and a site's is that within a sphere whose radius is about 0.4 of its atom's shortest bond.", "A label such as V3 counts that element's sites, in the structure's order.", "In our tests on oxides, the gap in r²SCAN with a U missed measured ones by 0.5 eV on average, and was about as often too wide as too narrow.", "With a U, an order of the d orbitals can distort a crystal far more than it really does."], "caution": "Some of these results are doubtful; see the notes after them.", "values": {"magnetic_order": "ferromagnetic", "kind_of_order_is_decided_in_this_method": false, "net_moment_μB_per_formula_unit": 6.0, "magnetisation_T": 0.29, "site_moments_μB": {"V3": 1.6, "V1": 1.48, "V2": 1.5, "O11": -0.05}, "list_of_orders": [{"order": "parallel spins", "energy_meV_per_magnetic_atom": 0}, {"order": "spins opposed in none of the V3–V3 pairs at 3.13 Å, none of the V1–V2 pairs at 3.61 Å, all of the V2–V2 pairs at 4.57 Å and all of the V1–V2 pairs at 5.10 Å", "energy_meV_per_magnetic_atom": 0.3}, {"order": "spins opposed in none of the V3–V3 pairs at 3.13 Å, all of the V1–V2 pairs at 3.61 Å, none of the V2–V2 pairs at 4.57 Å and none of the V1–V2 pairs at 5.10 Å", "energy_meV_per_magnetic_atom": 0.6}, {"order": "spins opposed in all of the V3–V3 pairs at 3.13 Å, none of the V1–V2 pairs at 3.61 Å, none of the V2–V2 pairs at 4.57 Å and none of the V1–V2 pairs at 5.10 Å", "energy_meV_per_magnetic_atom": 10.0}]}, "structure": {"cell": {"a": 7.335, "b": 6.264, "c": 10.598, "beta": 100.33}, "sites": [["Mg", "2a", 0.1201, 0, 0.1444], ["V", "2a", 0.1371, 0.0008, 0.7993], ["V", "2a", 0.2726, 0.5031, 0.4465], ["V", "2a", 0.4994, 0.2529, 0.0006], ["P", "2a", 0.1924, 0.5024, 0.1222], ["P", "2a", 0.2234, 0.5014, 0.7694], ["P", "2a", 0.2768, 0.0025, 0.5185], ["O", "2a", 0.0036, 0.9974, 0.9607], ["O", "2a", 0.0968, 0.6873, 0.797], ["O", "2a", 0.098, 0.3154, 0.798], ["O", "2a", 0.1504, 0.5059, 0.258], ["O", "2a", 0.1544, 0.0024, 0.6207], ["O", "2a", 0.2315, 0.1988, 0.4317], ["O", "2a", 0.2315, 0.8073, 0.4309], ["O", "2a", 0.2773, 0.5021, 0.6399], ["O", "2a", 0.2894, 0.7138, 0.0998], ["O", "2a", 0.2923, 0.2913, 0.103], ["O", "2a", 0.3727, 0.0059, 0.9106], ["O", "2a", 0.3991, 0.5023, 0.8765], ["O", "2a", 0.4821, 0.0027, 0.5848]], "relaxed_in": "r²SCAN+U (U = 1 eV on V)", "starting_structure": "a calculated one from the Alexandria database"}, "ground_state": {"method": "r²SCAN+U", "program": "dft", "energy_above_hull_meV_per_atom": 61}, "notes_on_the_results": {"notes": ["By their coarse meshes of k-points, the list's energies can be several meV off.", "The crystal's structure is within 0.1 Å of space group P2_1/m.", "The crystal's relaxation began in space group P2_1/m with 40 atoms in the primitive cell, and didn't keep that symmetry.", "The magnetic order is undecided, since the lowest states are too close to rank with confidence. One of them has opposed spins and no net moment, and the values are for another.", "This is the lowest state found from 45 collinear starts. The list's distances and energies, per V, are from rougher runs with fewer k-points, on the structure relaxed from parallel spins. With the two compared states relaxed and with the full k-points, the best other state lies 0.3 meV per V higher. In the rougher runs, an opposed order at +0.9 meV per V has a gap in r²SCAN+U that is 0.06 eV wider than parallel spins'. The list leaves out further states, from +0.6 up.", "The electrons with a U may settle in several states, and this is the lowest that a search found in this cell. The orbitals with a U have less symmetry than the starting structure, and the atoms were free to follow."]}}